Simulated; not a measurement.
{"formula": "Cu5Au6Si", "space_group": "Immm", "property": "relaxed structure and formation energy", "method": {"name": "r²SCAN", "program": "our DFT code", "known_error": "On alloys and other crystals with few anions or none in our tests, it missed measured formation enthalpies by 0.05 eV per atom and volumes by 1.5% on average. Its competing phases and elements may have used any of our builds. Put on one zero, their energies agreed within 0.13 meV per atom in nine of ten, but about one magnetic run in fifty ended in another state."}, "notes": ["A learned potential took the relaxation's first steps, and DFT finished it. No distortion of lower symmetry was looked for, except any that an order of spins or orbitals brings, so the crystal may be unstable against one.", "The values with spin–orbit coupling rest on a further run, with no atom moved. All the others leave it out. In our tests on six compounds, our DFT code and VASP differed by 0.01 eV per atom on average in the coupling's effect on the formation energy.", "The hull is built from a list of measured and predicted phases of these elements, in the same method. Most of those were relaxed by a learned potential and then loosely by DFT, which in a few left the potential's cell as it was.", "In our tests the cohesive energies of 22 transition metals missed by 0.4 eV per atom on average, and a compound carries its elements' errors in proportion.", "The states at the Fermi level are averaged over about 0.1 eV.", "A label such as Cu1 counts that element's sites, in the structure's order.", "The formation energy is relative to fcc Cu, fcc Au and diamond Si.", "Our list of phases has no other structure of this formula, so none was compared."], "structure": {"cell": {"a": 4.282, "b": 6.427, "c": 12.815}, "sites": [["Cu", "2a", 0, 0, 0], ["Cu", "4i", 0, 0, 0.3218], ["Cu", "4j", 0.5, 0, 0.1662], ["Au", "4h", 0, 0.2413, 0.5], ["Au", "8l", 0, 0.2559, 0.163], ["Si", "2d", 0.5, 0, 0.5]], "relaxed_in": "r²SCAN", "before_relaxation": {"source": "a calculated one from the Alexandria database", "space_group": "Immm", "cell": {"a": 4.279, "b": 6.672, "c": 12.822}, "sites": [["Cu", "2a", 0, 0, 0], ["Cu", "4i", 0, 0, 0.3206], ["Cu", "4j", 0.5, 0, 0.1644], ["Au", "4h", 0, 0.2374, 0.5], ["Au", "8l", 0, 0.2572, 0.1633], ["Si", "2d", 0.5, 0, 0.5]]}}, "values": {"formation_energy_eV_per_atom": -0.004, "energy_above_hull_meV_per_atom": 48, "cohesive_energy_eV_per_atom": 3.73, "band_gap_eV": 0.0, "states_at_fermi_level_per_eV_per_atom": 0.29, "unenhanced_sommerfeld_coefficient_mJ_per_K2_per_mol_of_atoms": 0.68, "density_g_per_cm3": 14.39, "volume_Å3_per_atom": 14.69, "magnetic_order": "none", "formation_energy_with_spin_orbit_eV_per_atom": -0.015, "band_gap_with_spin_orbit_eV": 0.0, "states_at_fermi_level_with_spin_orbit_per_eV_per_atom": 0.3, "dimensions_of_bonding": 3, "is_polar": false, "nearest_neighbours_Å": {"Au–Si": 2.61, "Cu–Au": 2.62}, "neighbours": {"Cu1": "8 Au (4 at 2.66 and 4 at 2.71 Å) and 4 Cu at 3.02 Å", "Cu2": "8 Au (2 at 2.62, 4 at 2.66 and 2 at 2.76 Å) and 2 Cu at 2.93 Å", "Cu3": "8 Au (2 at 2.69 and 6 at 2.70 Å) and 4 Cu (2 at 2.93 and 2 at 3.02 Å)", "Au1": "2 Si at 2.64 Å, 6 Cu (2 at 2.70, 2 at 2.71 and 2 at 2.76 Å) and 5 Au (4 at 2.99 and 1 at 3.10 Å)", "Au2": "1 Si at 2.61 Å, 7 Cu at 2.62 to 2.70 Å and 5 Au (2 at 2.99, 2 at 3.09 and 1 at 3.14 Å)", "Si": "8 Au (4 at 2.61 and 4 at 2.64 Å) [cube]"}, "shortest_distances_of_other_pairs_Å": {"Cu–Si": 3.13}, "lowest_mixture_of_other_formulas": [{"formula": "CuAu2", "space_group": "I4/mmm", "share_of_atoms": 0.583, "formation_energy_eV_per_atom": -0.046, "structure_is_from": "Alexandria"}, {"formula": "Cu4Si", "space_group": "P2_13", "share_of_atoms": 0.278, "formation_energy_eV_per_atom": -0.081, "structure_is_from": "our own calculations"}, {"formula": "Au4Si", "space_group": "I-42m", "share_of_atoms": 0.139, "formation_energy_eV_per_atom": -0.019, "structure_is_from": "OQMD"}], "energy_above_that_mixture_meV_per_atom": 48}, "notes_on_the_results": {"notes": ["No lower state came from starting with parallel spins."]}, "run_times": {"relaxation_and_ground_state": ["The learned potential PET-MAD, first guess at the structure, which DFT may not use (12 atoms): 11 s on 4 vCPUs (AMD EPYC).", "Our DFT code, r²SCAN single point, 5 runs (12 atoms): from 13 s (48 k-points, spin-polarised) to 28 s (480 k-points) on 4 vCPUs (AMD EPYC), summing to 93 s.", "Our DFT code, r²SCAN relaxation, 3 runs (12 atoms): from 14 s (192 k-points, 7 steps) to 23 s (243 k-points, 10 steps) on 16 vCPUs (AMD EPYC), summing to 58 s.", "Our DFT code, r²SCAN single point with band energies (12 atoms, 243 k-points, bands at 220 k-points): 20 s on 16 vCPUs (AMD EPYC).", "Our DFT code, r²SCAN single point with density of states (12 atoms, 135 k-points, 1,080-point k-mesh for the density of states): 12 s on 16 vCPUs (AMD EPYC).", "Our DFT code, r²SCAN+SOC single point with density of states (12 atoms, 135 k-points, 1,080-point k-mesh for the density of states): 39 s on 16 vCPUs (AMD EPYC).", "Together these used 41 vCPU-minutes."]}}